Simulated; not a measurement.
{"formula": "Ti10CoSnSb4", "space_group": "I422", "property": "orbital make-up of the electronic states", "method": {"name": "r²SCAN, with Löwdin's projections of the states", "program": "our DFT code", "known_error": "In our tests on 61 crystals, our DFT code and VASP agreed within 0.05 eV on a centre and 1 point on a share nine times in ten, but another choice of orbitals often changes a share by 10 to 60% of itself, and typically moves a centre by 0.1 eV, or by 0.3 for an early metal's d and 0.7 for a metal's p."}, "notes": ["Our DFT code projects the states on free atoms' orbitals, made orthogonal by Löwdin's method, and our own script averages over energy, so counts and shares are approximate.", "A shell's centre is the mean energy of the middle 80% of its filled states, over all its element's atoms, and its marks are the means around their 10% and 90% points. Its count includes its share of the bonds, so a formally empty shell has one too.", "Energies are from the Fermi level, and states are counted down to −12 eV, or −17 for Ti 3d, Sn 5s, Sn 5p, Sb 5s and Sb 5p. A shell may have gaps between its marks, so its centre is a mean and needn't be a level. Weight in a distant band can pull a mark far out, and the centre too.", "Densities of states are of both spins, and are converged to about 5%, except beside narrow peaks and in dips. Those at the Fermi level are averaged over about 0.1 eV, so beside a steep edge they take in its tail.", "The rest of the states lies in shells that aren't named, such as most elements' outer s, or in no orbital, as between the atoms. Most metals' empty p shells aren't projected on, so their neighbours' counts and shares take in part of that weight.", "These states are calculated without spin–orbit coupling, which would split Sb 5p and Sn 5p.", "The remaining notes are on the crystal's structure and ground state.", "r²SCAN puts the magnetic metals Cr, Fe and Co too low in energy beside many of their compounds, so one that has been made can seem unstable, most of all where that element is among its competing phases.", "r²SCAN can give a metal moments that are too large, or that the real one lacks, and can choose the wrong order."], "structure": {"cell": {"a": 10.457, "c": 5.234}, "sites": [["Ti", "4c", 0, 0.5, 0], ["Ti", "16k", 0.0752, 0.2188, 0.2381], ["Co", "2a", 0, 0, 0], ["Sn", "2b", 0, 0, 0.5], ["Sb", "8j", 0.1634, 0.6634, 0.25]], "relaxed_in": "r²SCAN", "starting_structure": "a calculated one, made by putting other elements into a structure from the Materials Project or the Crystallography Open Database and relaxing it with the learned potential PET-OMat"}, "values": {"filled_shells": {"Ti 3d": {"electrons_per_atom": 3.0, "centre_eV": -1.39, "lower_mark_eV": -4.3, "upper_mark_eV": -0.2}, "Co 3d": {"electrons_per_atom": 7.7, "centre_eV": -2.3, "lower_mark_eV": -3.5, "upper_mark_eV": -0.9}, "Sn 5s": {"electrons_per_atom": 1.4, "centre_eV": -8.45, "lower_mark_eV": -8.9, "upper_mark_eV": -5.0}, "Sn 5p": {"electrons_per_atom": 3.3, "centre_eV": -3.21, "lower_mark_eV": -5.3, "upper_mark_eV": -1.4}, "Sb 5s": {"electrons_per_atom": 1.5, "centre_eV": -10.41, "lower_mark_eV": -11.2, "upper_mark_eV": -8.0}, "Sb 5p": {"electrons_per_atom": 3.8, "centre_eV": -3.8, "lower_mark_eV": -5.5, "upper_mark_eV": -2.1}}, "states_at_the_fermi_level_per_eV_per_atom": 0.73, "mean_states_per_eV_per_atom_in_ranges_from_the_fermi_level": {"−1.5 to 0 eV": 1.02, "−0.3 to 0 eV": 0.9, "0 to 0.3 eV": 0.63, "0 to 1.5 eV": 0.92}, "shares_at_the_fermi_level_percent": {"Ti 3d": 85, "Co 3d": 5, "Sb 5p": 2, "Sn 5p": 1, "the rest": 7}, "states_at_the_fermi_level_per_eV_per_atom_of_its_element": {"Ti 3d": 0.99, "Co 3d": 0.59, "Sn 5s": 0.009, "Sn 5p": 0.13, "Sb 5s": 0.006, "Sb 5p": 0.054}}, "ground_state": {"method": "r²SCAN", "program": "our DFT code", "energy_above_hull_meV_per_atom": 12, "magnetic_order": "ferromagnetic"}, "notes_on_the_results": {"notes": ["Within 1.5 eV of the Fermi level the density of states, per eV and atom and averaged over about 0.1 eV, is highest (1.48) at −0.50 eV. It stays above half of that from −1.13 to −0.03 eV. Within 1.5 eV of the Fermi level it is lowest (0.61) at +0.15 eV."]}, "run_times": {"this_property": ["Our DFT code, r²SCAN single point with density of states (16 atoms, 8×8×8 k-mesh, 14×14×14 k-mesh for the density of states, spin-polarised): 4.6 min on 16 vCPUs (AMD EPYC)."]}}